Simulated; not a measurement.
{"formula": "YbS", "space_group": "Fm-3m", "property": "relaxed structure and ground state", "method": {"name": "OFR2", "program": "VASP 6.6.1", "in_general": "The crystal is relaxed with density functional theory in VASP, a plane-wave PAW code, using OFR2, a meta-GGA functional that takes the density's Laplacian in place of the orbitals' kinetic energy, with spin. DFT starts from a learned potential's guess (PET-MAD or PET-OMat) where that lies near the starting structure, and from the starting structure too where the guess goes far. A few collinear magnetic orders are tried wherever a moment survives, and the relaxation keeps the starting symmetry unless such an order lowers it. All this is at 0 K, for perfectly ordered crystals, without zero-point energy, spin–orbit coupling, a Hubbard U or long-range dispersion forces. VASP gives the energies, forces and stresses, and our own optimiser moves the atoms and the cell, with the stress corrected for the finite cutoff. In our tests 14 of 17 magnets with up to four atoms gave a result, for 4 to 38 core-hours each, and most larger ones hadn't after three hours on 16 CPUs. Its stress missed its energy's slope by enough to move the volumes of elemental H, Mn and Fe by 4 to 5%, and its forces on Zr were noisy by up to 0.08 eV/Å. Two elements that it doesn't take here converged in it to energies that seem too low by over 0.1 eV per atom, and a compound could do the same.", "caveats": ["In our tests this functional took one or more elements, which it isn't run on, to energies that seem too low by over 0.1 eV per atom. A compound could do the same."]}, "caution": "Some of these results are doubtful; see the notes after them.", "values": {"volume_Å3_per_atom": 20.71, "density_g_per_cm3": 8.22, "formation_energy_eV_per_atom": -2.309, "band_gap_eV": 0.0, "magnetic_order": "none"}, "structure": {"cell": {"a": 5.493}, "sites": [["Yb", "4a", 0, 0, 0], ["S", "4b", 0.5, 0.5, 0.5]], "relaxed_in": "OFR2", "starting_structure": "a measured one from the Crystallography Open Database", "before_relaxation": {"space_group": "Fm-3m", "cell": {"a": 5.677}, "sites": [["Yb", "4a", 0, 0, 0], ["S", "4b", 0.5, 0.5, 0.5]]}}, "measured": ["Measured at an unlisted temperature: a = 5.677 Å (Valence Instab. Relat. Narrow-Band Phenom., Proc. Int. Conf., page 61, 1977; COD 1538573). The relaxed volume is 9.4% smaller."], "notes_on_the_results": {"notes": ["Relaxed YbS: space group Fm-3m, 2 atoms in the primitive cell, 20.71 Å³ per atom, 8.22 g/cm³", "Neighbours: Yb has 6 S at 2.75 Å [YbS₆ octahedron]. S has 6 Yb at 2.75 Å. The shortest Yb–Yb distance is 3.88 Å.", "Formation energy: −2.309 eV per atom, from fcc Yb (space group Fm-3m) and orthorhombic S₈ (space group Fddd).", "Magnetism: no moments. No lower state came from starting with parallel spins.", "Band gap (OFR2): none, as the valence and conduction bands overlap, by at least 0.16 eV. The density of states at the Fermi level, averaged over about 0.1 eV, is 0.56 per eV per atom. But OFR2 puts ytterbium's filled 4f states too high, which often closes a gap. The electrons here nearly fill whole bands, so the real crystal may well be a semiconductor."], "on_the_method": {"caveats": ["The density of states at the Fermi level, averaged over about 0.1 eV, is 0.56 per eV per atom. But OFR2 puts ytterbium's filled 4f states too high, which often closes a gap."]}}, "run_times": {"this_calculation": ["VASP, OFR2 single point, 3 runs (2 atoms, light settings): from 32 s (5×5×5 k-mesh, spin-polarised) to 49 s (1,024 k-points, spin-polarised) on 4 vCPUs (AMD EPYC), summing to 2.1 min.", "The learned potential PET-OMat, finite-difference Hessian to precondition DFT's relaxation, 2 runs (2 atoms): 7 to 8 s each on 4 vCPUs.", "VASP, OFR2 relaxation, 2 runs (2 atoms): 3.0 min (14×14×14 k-mesh, 3 steps) and 3.1 min (1,024 k-points, 5 steps) on 4 vCPUs (AMD EPYC).", "VASP, OFR2 single point with band energies (2 atoms, 1,024 k-points, bands at 108 k-points): 76 s on 4 vCPUs (AMD EPYC).", "Together these used 39 vCPU-minutes."]}}